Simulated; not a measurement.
{"formula": "UO2At", "space_group": "Cmcm", "property": "magnetic ground state among collinear orders", "method": {"name": "r²SCAN+rVV10", "program": "dft", "known_error": "On compounds of Ce, Yb and the actinides in our tests, it told rightly whether a magnet has a net moment or is an antiferromagnet in 29 of 41, and gave moments to 30 of 43 that have no magnetic order."}, "notes": ["The moments are spins alone, and a site's is that within a sphere whose radius is about 0.4 of its atom's shortest bond.", "The values with spin–orbit coupling rest on a further run, with no atom moved and the spins started along c. All the others leave it out. A small change in an actinide's spin doesn't show that the coupling matters little.", "Nearly all the compounds of At from which the hull is built are copies of like elements' compounds, so a missing competing phase is likelier than usual.", "Spin–orbit coupling, left out unless a result names it, is strong in At. In our r²SCAN tests it raised four astatides' formation energies by 0.2 eV per At atom, lowered KAtF₄'s by as much, and narrowed the astatides' gaps by up to 0.9 eV.", "A partly filled 5f shell has several states in r²SCAN, and a calculation can end in one that is up to 0.1 eV per atom above the lowest, with another gap and another ranking of the magnetic orders.", "The moments on uranium are the spins alone, without the orbital moment, which opposes the spin and is usually as large or larger. The real moments on uranium, and their order, may be quite different, or they may vanish.", "r²SCAN puts the filled 5f levels of uranium too high and the empty ones too low, so the real gap may be much wider than r²SCAN's, as it was by 1.5 to 2 eV in our tests of three dioxides.", "The ground state's two gaps alone don't show whether spin–orbit coupling has inverted the bands."], "caution": "Some of these results are doubtful; see the notes after them.", "values": {"magnetic_order": "antiferromagnetic", "kind_of_order_is_decided_in_this_method": true, "net_moment_μB_per_formula_unit": 0.0, "site_moments_μB": {"U": [0.88, -0.88]}, "with_spin_orbit": {"sizes_of_spin_moments_μB": {"U": 0.81}}, "without_it_on_the_same_k_points": {"sizes_of_spin_moments_μB": {"U": 0.88}}, "list_of_orders_from_another_structure_or_filling": [{"order": "the ground state's order (spins opposed in half of the U–U pairs at 3.72 Å, all at 4.05 Å, all at 4.13 Å and half at 8.67 Å)", "energy_meV_per_magnetic_atom": -34}, {"order": "spins opposed in all of the U–U pairs at 3.72 Å, none at 4.05 Å, all at 4.13 Å and half at 8.67 Å", "energy_meV_per_magnetic_atom": -33}, {"order": "spins opposed in half of the U–U pairs at 3.72 Å, all at 4.05 Å, half at 4.13 Å and half at 8.67 Å", "energy_meV_per_magnetic_atom": -30}, {"order": "spins opposed in half of the U–U pairs at 3.72 Å, all at 4.05 Å, none at 4.13 Å and half at 8.67 Å", "energy_meV_per_magnetic_atom": -26}, {"order": "parallel spins", "energy_meV_per_magnetic_atom": 0}]}, "structure": {"cell": {"a": 4.13, "b": 22.363, "c": 4.102}, "sites": [["U", "4c", 0, 0.0679, 0.25], ["O", "4c", 0, 0.5684, 0.25], ["O", "4c", 0, 0.967, 0.25], ["At", "4c", 0, 0.8186, 0.25]], "relaxed_in": "r²SCAN+rVV10", "starting_structure": "a guess, made by putting other elements into another crystal's structure, with its cell estimated from like compounds, by learned potentials and a fit to DFT's volumes"}, "ground_state": {"method": "r²SCAN+rVV10", "program": "dft", "energy_above_hull_meV_per_atom": 55}, "notes_on_the_results": {"notes": ["By their coarse meshes of k-points, the list's energies can be several meV off.", "Spins are opposed in half of the U–U pairs at 3.66 Å and in all at 4.10 Å. The spins form (111) layers 1.1 to 1.8 Å apart, two up and two down. The pairs that O bridges at over 140° are U–O–U at 4.13 Å (179°), all opposed.", "This is the lowest state found from ten collinear starts. The list's distances and energies, per U, are from rougher runs with fewer k-points, on the structure to which parallel spins first relaxed. With the two compared states relaxed and with the full k-points, this state lies 9.0 meV per U below parallel spins. The list leaves out further states, from −26 up.", "Parallel spins gain 54 meV per U by a distortion that changes the crystal's symmetry, to which an opposed order led, and the comparison allows for that. Much of that gain may come from another filling of the f orbitals, and not from the atoms' moves.", "In its magnetic order, a distortion strains the crystal by up to 0.2% and shifts atoms by up to 0.06 Å, which is averaged out in the structure that is given. Before that averaging, U has 5 O at 2.07 to 2.26 Å.", "The list is from before parallel spins gained 54 meV per U, so its differences hold much of that gain, and aren't couplings of the spins."]}}